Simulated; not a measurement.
{"formula": "SrCu12", "space_group": "I4/mmm", "property": "Bader charges", "method": {"name": "r²SCAN, with Bader's analysis of the density", "program": "our DFT code", "known_error": "In our tests on over 100 crystals, our DFT code's and VASP's mean charges of an element differed by 0.01 e in the median, and by about 0.3 e at most, in perchlorates, where our DFT code's match a calculation with all the electrons."}, "notes": ["Sites are numbered by element in the order of the structure's list, and are given only where an element's atoms differ by 0.05 e or more.", "A Bader charge is not an oxidation state: in a salt it's usually smaller, and in an alloy it also counts how the atoms share the space.", "Our own script averages the atoms' charges, and gives any maximum of the density on a bond between two like atoms of a non-metal or metalloid to those atoms.", "Electrons between the atoms, as in an electride, count as an atom's unless the density has a maximum there."], "structure": {"cell": {"a": 8.518, "c": 4.808}, "sites": [["Sr", "2a", 0, 0, 0], ["Cu", "8f", 0.25, 0.25, 0.25], ["Cu", "8i", 0.3579, 0, 0], ["Cu", "8j", 0.2608, 0.5, 0]], "relaxed_in": "r²SCAN", "starting_structure": "a calculated one from the Alexandria database"}, "values": {"mean_charges_e": {"Sr": 1.35, "Cu": -0.11}, "charges_of_unlike_sites_e": {"Cu1": -0.16, "Cu2": -0.02, "Cu3": -0.16}, "mean_basin_volumes_Å3": {"Sr": 16.6, "Cu": 13.2}}, "ground_state": {"method": "r²SCAN", "program": "our DFT code", "energy_above_hull_meV_per_atom": 38, "magnetic_order": "none"}, "run_times": {"this_property": ["Our DFT code, r²SCAN single point with Bader charges (13 atoms, 500 k-points): 36 s on 4 vCPUs (AMD EPYC)."]}}